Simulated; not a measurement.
{"series": "OH replaced by X (2.6 per nm², or 1/3 for each (1×1) cell of the unreconstructed face), on Si(111), with one OH on each top Si atom", "what_changes": "the halogen X", "about": "These values are gathered from the members' own records, and the series may have further members that aren't given here. A pair of members is compared in the methods that have both. The methods disagree on it if two put it in opposite orders, each by more than any stated margin, and it's otherwise too close to tell if one is within that margin. Signs are counted likewise. A percentage is null where the mean size is within the margin. Agreement between methods doesn't show that they're right.", "quantities": [{"quantity": "the mean energy of OH(surface) + HX(g) → X(surface) + H₂O(g), in eV", "methods_and_checks": ["r²SCAN+rVV10, on the lowest structures that a search on learned potentials and DFT's relaxations found. A mean or a change counts from the starting surface. RPBE, rev-vdW-DF2 and HSE06 are single points on the r²SCAN+rVV10 structures and lattice, and of those only rev-vdW-DF2 has dispersion. The cell keeps the untreated lattice, so a modified layer can be strained. Energies have no zero-point, thermal or spin–orbit terms, and none is a barrier. Against measurements, r²SCAN+rVV10 overbound atoms on metals by a mean 12% of their bonds (28% for halogens), where RPBE erred by 5%, and its shifts of levels were off by 38%. Both missed our marks. No binding energy was checked on a semiconductor."], "agreement": {"margin": 0.03, "all methods": {"on_each_pair's_order": {"agree": 1, "disagree": 0}}, "RPBE against r²SCAN+rVV10": {"on_each_pair's_order": {"agree": 1, "disagree": 0}, "mean_difference": 0.0, "mean_absolute_difference_as_percent_of_the_mean_size": 19.2}, "rev-vdW-DF2 against r²SCAN+rVV10": {"on_each_pair's_order": {"agree": 1, "disagree": 0}, "mean_difference": 0.01, "mean_absolute_difference_as_percent_of_the_mean_size": 7.7}, "HSE06 against r²SCAN+rVV10": {"on_each_pair's_order": {"agree": 1, "disagree": 0}, "mean_difference": 0.01, "mean_absolute_difference_as_percent_of_the_mean_size": 7.7}}}, {"quantity": "the rise of the vacuum level over the slab's inside, in eV", "methods_and_checks": ["r²SCAN+rVV10, on the lowest structures that a search on learned potentials and DFT's relaxations found. A mean or a change counts from the starting surface. RPBE, rev-vdW-DF2 and HSE06 are single points on the r²SCAN+rVV10 structures and lattice, and of those only rev-vdW-DF2 has dispersion. The cell keeps the untreated lattice, so a modified layer can be strained. Energies have no zero-point, thermal or spin–orbit terms, and none is a barrier. Against measurements, r²SCAN+rVV10 overbound atoms on metals by a mean 12% of their bonds (28% for halogens), where RPBE erred by 5%, and its shifts of levels were off by 38%. Both missed our marks. No binding energy was checked on a semiconductor."], "agreement": {"margin": 0.03, "all methods": {"on_each_pair's_order": {"agree": 1, "disagree": 0}}, "RPBE against r²SCAN+rVV10": {"on_each_pair's_order": {"agree": 1, "disagree": 0}, "mean_difference": -0.025, "mean_absolute_difference_as_percent_of_the_mean_size": 3.9}, "rev-vdW-DF2 against r²SCAN+rVV10": {"on_each_pair's_order": {"agree": 1, "disagree": 0}, "mean_difference": -0.03, "mean_absolute_difference_as_percent_of_the_mean_size": 4.7}, "HSE06 against r²SCAN+rVV10": {"on_each_pair's_order": {"agree": 1, "disagree": 0}, "mean_difference": 0.005, "mean_absolute_difference_as_percent_of_the_mean_size": 0.8}}}, {"quantity": "the energy to take off SiX(g), in eV", "methods_and_checks": ["r²SCAN+rVV10. Each value is one local removal from the lowest structure that a search found, with ligands from within 5 Å. What stays behind was only relaxed, so a value is an upper bound, and can jump by several eV between members with the atom that was within reach and how well its hole heals. All the methods share those structures, so their agreement doesn't make such a jump a trend in etching. None has been checked against a measurement. RPBE, rev-vdW-DF2 and HSE06 are single points on the r²SCAN+rVV10 structures and lattice, and of those only rev-vdW-DF2 has dispersion. The cell keeps the untreated lattice, so a modified layer can be strained. Energies have no zero-point, thermal or spin–orbit terms, and none is a barrier."], "agreement": {"margin": 0.03, "all methods": {"on_each_pair's_order": {"agree": 0, "disagree": 1}}, "RPBE against r²SCAN+rVV10": {"on_each_pair's_order": {"agree": 0, "disagree": 1}, "mean_difference": -1.2, "mean_absolute_difference_as_percent_of_the_mean_size": 19.3}, "rev-vdW-DF2 against r²SCAN+rVV10": {"on_each_pair's_order": {"agree": 1, "disagree": 0}, "mean_difference": -0.625, "mean_absolute_difference_as_percent_of_the_mean_size": 10.1}, "HSE06 against r²SCAN+rVV10": {"on_each_pair's_order": {"agree": 0, "disagree": 0, "too_close_to_tell": 1}, "mean_difference": -0.12, "mean_absolute_difference_as_percent_of_the_mean_size": 1.9}}}, {"quantity": "the energy to take off SiX₂(g), in eV"}]}